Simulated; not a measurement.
{"film": "amorphous In–Ga–Zn oxide (In:Ga:Zn = 2:2:1)", "defect": "one added H", "method": "Plane-wave PAW DFT in VASP 6.6.1, with the potentials In_d, Ga_d_GW, Zn, O and H, at 450 eV, in a periodic amorphous cell of about 72 metal atoms, made self-consistent at the one k-point (¼, ¼, ¼). Each run begins with a rough one in PBEsol, which in a charged cell gives a BRMIX warning, as it starts from neutral atoms. Every run is a single point at a structure that r²SCAN relaxed in our DFT code, in a cell that a learned potential had quenched. A defect's structure is a minimum from a search about one site. It needn't be the lowest there, nor its charge the stable one. The cell has one defect for about 100 O, and a uniform background cancels any charge. Its O are matched to the perfect film's by the least movement, which also names any vacant site, and a distance from the defect is from the nearest of that site and its H. r²SCAN and LAK are meta-GGAs, and HSE06 is a screened hybrid. A shift is a core electron's binding energy, as XPS sees it, less its element's mean in the perfect cell. An initial-state shift has no hole, and is that of the depth of r²SCAN's 1s level, for the metals too. A shift with the hole comes from the cost in total energy of taking an electron from one atom's O 1s, In 3d, Ga 2p or Zn 2p shell and out of the cell, while the valence electrons relax, without spin, and the atoms and the other core electrons are held. That cost less the 1s level's depth is set against its mean over eight O, or two atoms of that metal, drawn at random from the perfect cell, and the difference is added to the initial-state shift. A defect's cell is aligned with the perfect one on the levels of the half of the atoms that lie furthest from the defect. The atoms described are any hydroxyl's O, the nearest metal to any H on metal and, where electrons are trapped, the nearby metal or pair of metals whose spheres gain most s electrons in r²SCAN. Beside an H, those must also match the metals that hold the electrons in our DFT code. If that leaves no O or no metal, the most changed one is added, which is that within 4 Å whose 1s level the defect moves most, up or down. In, Ga and Zn count as bonded to O within 2.65, 2.35 and 2.5 Å, and to H within 2.45, 2.2 and 2.25, and H to O within 1.3.", "film's_making": "The film is modelled by 8 cubic, periodic and stoichiometric cells of 168 atoms, with no surface and no hydrogen of their own. A learned potential cooled each from a melt, at 10 K/ps from 1,900 to 700 K, at no pressure. r²SCAN relaxed the cells to zero pressure, though a cube keeps a shear stress of about 1 GPa, and aged them: it put a vacancy (neutral, and +2) or a proton at each O, or a hydride beside each metal atom, relaxed, undid that and relaxed again, and kept any form that was over 0.04 eV lower with no O–O or metal–metal bond. A wider search can still find lower ones. A sputtered or ALD film isn't made so, and its structure may differ.", "known_errors": "An initial-state shift can have the wrong sign beside a defect: in our first 450 or so defects, r²SCAN's hole added 0.4 to 1.0 eV at a hydroxyl, and took 0.3 to 1.0 eV from a metal with trapped electrons, 0.2 ± 0.1 from a hydride's metal and 0.1 ± 0.2 from an O beside a vacancy. Beside a charged defect that was alone, with no free carriers, the shifts would be roughly 0.2 eV higher for each positive charge and lower for each negative one, which can be 100% of them, and that isn't added. The few drawn atoms leave the zero of the shifts with a hole unsure by about 0.04 eV, or 8% of a shift of 0.5 eV. In five defects' cells, a cutoff of 600 eV or four k-points moved r²SCAN's shifts by at most 0.01 eV, or 2% of their mean size. Between gases, such shifts were within about 5% of those of PySCF with all electrons, though each metal had only two or three gases. No larger cell was tried, and no second code has repeated a film.", "lab_check": "Against hydroxyls' measured O 1s shifts in eight crystalline hydroxides and oxyhydroxides, r²SCAN's were 14% (0.16 eV) off on average, mostly too small, which passes our bar of 25%. LAK's and HSE06's were 12% off. In amorphous InGaZnO₄, ZnGa₂O₄ and ZnAl₂O₄, seven separations of O 1s from a metal's line, less the same in that metal's own oxide, were 92% (0.23 eV) off in r²SCAN, which misses that bar, though the sources themselves scatter by 0.1 to 0.3 eV. The shifts of metal–metal bonds in GaSe and InSe had the right sign and were 33% too small, but are too few for a test. No shift at a vacancy or a hydride was checked.", "series": "XPS shifts: added H atoms in amorphous In–Ga–Zn oxide (In:Ga:Zn = 2:2:1)", "cell": {"name": "cell 6, site 159", "atoms_with_no_defect": "In28 Ga28 Zn14 O98", "side_Å": 13.03, "film's_density_g/cm³": 5.88}, "charge": "+1", "hydrogen_is": "a hydroxyl", "atoms_within_4_Å_of_the_defect_or_described_below,_by_their_numbers_in_this_cell,_xyz_in_Å": "H 168: 0.00 0.00 0.00; O 126: -0.94 -0.25 -0.06; O 103: 1.53 -0.96 0.21; In 4: -0.22 -2.40 0.02; In 24: -2.03 1.26 -1.01; Ga 33: 2.35 -0.28 -1.28; O 95: -0.76 -1.91 2.12; O 128: -0.54 1.31 -2.59; In 13: -1.24 -0.04 2.81; O 89: 2.16 1.56 -1.60; O 79: -0.98 3.07 -0.45; In 10: 2.29 -0.85 2.17; O 159: -1.70 1.88 2.07; O 152: 1.50 -0.95 -2.81; O 121: 0.89 0.32 3.24; In 15: 0.50 3.00 -1.92; In 22: -0.21 3.26 1.60; Ga 37: 0.72 0.52 -3.67; O 76: -3.77 0.11 -0.22; O 85: -2.40 -2.93 0.17; O 93: 0.31 -3.47 -1.86; Zn 62: -3.35 -1.77 -1.16; O 154: -2.12 -1.90 -2.80", "about_this_form": ["A wider search in r²SCAN has since found a lower form at this site and charge.", "The film doesn't go back once this defect is undone, so its changes include a lasting rearrangement."], "atoms": [{"line": "O 1s of atom 126", "is": "a hydroxyl's O", "neighbours_(and_how_many_O_each_metal_has)": "In at 2.09 Å (5 O), In at 2.28 Å (6 O); H at 0.977 Å", "from_the_defect_Å": 0.98, "in_the_perfect_film": "In at 2.04 Å (5 O), In at 2.09 Å (5 O), Zn at 2.31 Å (6 O), In at 2.37 Å (6 O)", "moved_from_there_Å": 1.3, "initial-state_shift_in_r²SCAN_eV": 0.46, "of_which_the_change_from_the_perfect_film_eV": 0.47, "shift_with_the_hole_eV": {"r²SCAN": 0.99, "LAK": 1.12, "HSE06": 1.0}}, {"line": "In 3d of atom 22", "is": "the most changed metal within 4 Å", "neighbours": "O at 2.07, 2.08, 2.09, 2.20 and 2.23 Å; nearest metal Ga at 2.95 Å", "from_the_defect_Å": 3.64, "in_the_perfect_film": "O at 2.07, 2.08, 2.09, 2.11 and 2.27 Å; nearest metal Ga at 2.99 Å", "moved_from_there_Å": 0.15, "initial-state_shift_in_r²SCAN_eV": 0.15, "of_which_the_change_from_the_perfect_film_eV": 0.19, "shift_with_the_hole_eV": {"r²SCAN": 0.17, "LAK": 0.15, "HSE06": 0.2}}], "other_atoms_within_4_Å": {"columns": "the atom (and its neighbours), its distance from the defect in Å, its initial-state shift in r²SCAN, and the change in that from the perfect film, in eV", "rows": ["O 103 (In2Ga) 1.82 0.13 0.07", "In 4 (6 O, was 5 O) 2.41 0.03 0.01", "In 24 (5 O) 2.60 0.55 0.07", "Ga 33 (4 O) 2.70 0.00 0.12", "O 95 (In4) 2.95 -0.44 -0.37", "O 128 (In2Ga, was In2Ga2) 2.96 -0.21 -0.37", "In 13 (5 O) 3.07 -0.03 -0.06", "O 89 (InGa2, was InGa3) 3.11 0.28 0.20", "O 79 (In3Zn, was In3) 3.26 0.71 0.45", "In 10 (5 O) 3.27 0.22 0.06", "O 159 (In2Ga) 3.27 0.41 0.10", "O 152 (InGa2) 3.32 0.28 0.22", "O 121 (In2Ga) 3.37 0.10 0.10", "In 15 (5 O, was 6 O) 3.60 0.21 0.10", "Ga 37 (4 O, was 5 O) 3.77 0.06 -0.08", "O 76 (InGa2Zn) 3.78 0.37 0.15", "O 85 (In3Zn) 3.79 0.20 0.03", "O 93 (In2Ga) 3.95 0.04 0.14", "Zn 62 (5 O, was 6 O) 3.96 0.10 0.18", "O 154 (InGaZn, was InGaZn2) 3.99 -0.12 0.22"]}, "initial-state_shifts_in_r²SCAN_of_the_cell's_97_O_other_than_a_hydroxyl's": {"mean_change_from_the_perfect_film_of_the_12_within_4_Å_eV": 0.08, "greatest_eV": {"here": 1.02, "at_the_same_sites_in_the_perfect_film": 0.91}, "number_over_+0.8_eV": {"here": 2, "at_the_same_sites_in_the_perfect_film": 2}}, "rough_addition_to_the_shifts_beside_the_defect_if_it_were_alone,_with_no_background_or_free_carriers,_as_a_point_charge_in_the_film's_calculated_static_permittivity_eV": 0.2, "mean_seconds_for_one_hole_on_16_vCPUs,_with_the_last_two_starting_from_r²SCAN's_orbitals": {"the start in PBEsol": 292, "r²SCAN": 498, "LAK": 638, "HSE06": 3132}, "run_times": ["r²SCAN ground state, with core levels and field gradients, in VASP, 2 runs (168 to 169 atoms): 678 to 792 s each on 16 vCPUs (AMD EPYC, Intel Xeon).", "single points with a core hole in r²SCAN, then LAK, then HSE06, in VASP, 2 runs (169 atoms): 3,785 to 5,339 s each on 16 vCPUs (AMD EPYC).", "LAK ground state, with core levels and field gradients, in VASP (169 atoms): 1,060 s on 16 vCPUs (AMD EPYC).", "HSE06 ground state, with core levels and field gradients, in VASP (169 atoms): 3,456 s on 16 vCPUs (Intel Xeon)."]}